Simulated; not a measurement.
{"formula": "Bi2Sb2Te3", "space_group": "R-3m", "property": "orbital make-up of the electronic states", "method": {"name": "r²SCAN+rVV10, with Löwdin's projections of the states", "program": "our DFT code", "known_error": "In our tests on 61 crystals, our DFT code and VASP agreed within 0.05 eV on a centre and 1 point on a share nine times in ten, but another choice of orbitals often changes a share by 10 to 60% of itself, and typically moves a centre by 0.1 eV, or by 0.3 for an early metal's d and 0.7 for a metal's p."}, "notes": ["Our DFT code projects the states on free atoms' orbitals, made orthogonal by Löwdin's method, and our own script averages over energy, so counts and shares are approximate.", "A shell's centre is the mean energy of the middle 80% of its filled states, over all its element's atoms, and its marks are the means around their 10% and 90% points. Its count includes its share of the bonds, so a formally empty shell has one too.", "Energies are from the Fermi level, and states are counted down to −17 eV. A shell may have gaps between its marks, so its centre is a mean and needn't be a level. Weight in a distant band can pull a mark far out, and the centre too.", "Densities of states are of both spins, and are converged to about 5%, except beside narrow peaks and in dips. Those at the Fermi level are averaged over about 0.1 eV, so beside a steep edge they take in its tail.", "The rest of the states lies in shells that aren't named, such as most elements' outer s, or in no orbital, as between the atoms.", "These states are calculated without spin–orbit coupling, which would split Bi 6p, Sb 5p and Te 5p."], "caution": "The crystal's structure or ground state is in some doubt; see the notes after the results.", "values": {"filled_shells": {"Bi 6s": {"electrons_per_atom": 1.9, "centre_eV": -10.75, "lower_mark_eV": -12.7, "upper_mark_eV": -6.6}, "Bi 6p": {"electrons_per_atom": 3.1, "centre_eV": -2.52, "lower_mark_eV": -7.1, "upper_mark_eV": -0.9}, "Sb 5s": {"electrons_per_atom": 1.9, "centre_eV": -9.42, "lower_mark_eV": -12.8, "upper_mark_eV": -2.7}, "Sb 5p": {"electrons_per_atom": 2.8, "centre_eV": null, "lower_mark_eV": null, "upper_mark_eV": -1.9}, "Te 5s": {"electrons_per_atom": 1.9, "centre_eV": -11.69, "lower_mark_eV": -13.1, "upper_mark_eV": -7.4}, "Te 5p": {"electrons_per_atom": 4.2, "centre_eV": -3.23, "lower_mark_eV": -6.5, "upper_mark_eV": -1.2}}, "states_at_the_fermi_level_per_eV_per_atom": 0.035, "mean_states_per_eV_per_atom_in_ranges_from_the_fermi_level": {"−1.5 to 0 eV": 0.43, "−0.3 to 0 eV": 0.041, "0 to 0.3 eV": 0.11, "0 to 1.5 eV": 0.56}, "shares_at_the_fermi_level_percent": {"Sb 5p": 51, "Te 5p": 24, "Bi 6p": 13, "Te 5s": 6, "Bi 6s": 2, "Sb 5s": 1, "the rest": 3}, "states_at_the_fermi_level_per_eV_per_atom_of_its_element": {"Bi 6s": 0.002, "Bi 6p": 0.016, "Sb 5s": 0.001, "Sb 5p": 0.062, "Te 5s": 0.005, "Te 5p": 0.02}}, "structure": {"cell": {"a": 4.372, "c": 42.358}, "sites": [["Bi", "6c", 0, 0, 0.1468], ["Sb", "6c", 0, 0, 0.2879], ["Te", "3a", 0, 0, 0], ["Te", "6c", 0, 0, 0.4181]], "relaxed_in": "r²SCAN+rVV10", "starting_structure": "a calculated one from the Materials Project"}, "ground_state": {"method": "r²SCAN+rVV10", "program": "our DFT code", "energy_above_hull_meV_per_atom": 95, "magnetic_order": "none"}, "notes_on_the_results": {"notes": ["Part of Sb 5p lies far down, among the s bands, which pull its lower mark down to −9.5 eV, and can pull its centre too, which comes out at −4.24 eV, so neither is given as a value.", "Within 1.5 eV of the Fermi level the density of states, per eV and atom and averaged over about 0.1 eV, is highest (0.99) at +0.80 eV. Within 1.5 eV of the Fermi level it is lowest (0.011) at −0.05 eV.", "The remaining notes are on the crystal's structure and ground state.", "The ground state's bands, in r²SCAN+rVV10, touch or overlap only slightly, and that functional can close a real gap."]}, "run_times": {"this_property": ["Our DFT code, r²SCAN+rVV10 single point with density of states (7 atoms, 8×8×8 k-mesh, 17×17×17 k-mesh for the density of states): 50 s on 16 vCPUs (AMD EPYC)."]}}